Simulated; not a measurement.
{"material": "rutile TiO₂ with 1 Zr for Ti in 8 formula units, as a (110) film clamped to the lattice of MoO₂", "wanted": "its permittivity, soft modes and gap, as a capacitor's dielectric", "series": ["rutile TiO₂ with 1 Zr for Ti in 8 formula units, as a (110) film clamped to the lattice of an electrode: the electrode changes", "rutile TiO₂ with 1 Zr for Ti in 8 formula units, as a (hkl) film clamped to the lattice of MoO₂: the film's plane changes", "rutile TiO₂ with 1 M for Ti in 8 formula units, as a (110) film clamped to the lattice of MoO₂: M changes"], "method": "Plane-wave PAW DFT in VASP 6.6.1 (a patched build, r10 and r13), at 0 K and without spin, in a neutral periodic cell, Ti₇ZrO₁₆. It has a cutoff of 600 eV, mostly the GW potentials, a correction for Pulay stress, and 16 k-points, moved a quarter of a step off Γ. The learned potential PET-MAD searched for distortions from 33 shaken starts, and PBEsol relaxed its lowest minimum. Each functional relaxed the atoms and the lattice itself, and went on downhill wherever a vibration at Γ was unstable, alone or with a strain, whose stiffness was taken from the learned potential. So only distortions with this cell's period were tried. The film is a bulk cell with no surfaces, which can stretch and shear out of its plane. Its strain is counted from the stress-free cell's lattice in the same functional, with the shear that its dopants' order gives it, and is positive in tension. The electrode gives only its lattice, which is relaxed in that functional without spin, in a cell that lets its Mo atoms pair. The misfit is between the two crystals' lattices, each averaged to its ideal phase's symmetry. Force constants are by central differences: along all 69 directions in PBEsol, and along the soft and polar ones (11 in r²SCAN+rVV10 and 12 in the LDA) in the others, with PBEsol's between the rest. Optical permittivities and Born charges are by perturbation theory, which VASP doesn't have for meta-GGAs. So each permittivity that is labelled r²SCAN+rVV10 has that functional's structure and forces, but PBEsol's optical part and Born charges on that structure. For fields of 1 MV/cm, the atoms are relaxed at fixed strain under the field's forces on their zero-field Born charges, with the symmetry that the field leaves. Gaps are on a finer mesh through Γ. A hybrid's is for the r²SCAN+rVV10 structure, as PBEsol's gap there plus the hybrid's change from it on a coarse mesh. The dielectric-dependent hybrid is PBE0 with its share of exact exchange set to 1 over PBEsol's mean optical permittivity there.", "definitions": "Permittivities are relative and at fixed strain, for one domain with classical ions at 0 K, and have no part from moving walls, hopping defects or carriers. a, b and c are the conventional axes of the ideal rutile structure, as this cell deforms them. Where it shears them, values along a, b and c are along the three perpendicular directions that lie nearest to them. A mean is a third of the trace. A numerical range is for every force constant being 0.1 eV/Å² stiffer or softer, and a permittivity is given as over a value where a direction that carries a dipole is too flat to resolve. The permittivity between two fields is the change in electric displacement over the change in field, each applied to the relaxed cell. An axis's soft mode is the lowest transverse vibration that gives at least a tenth of the ions' permittivity along it, or else the one that gives most. Where several give about a tenth, a slight change in the forces can change which that is. Even with no strain, a film's plane can split equal vibrations, and so their share. A negative frequency is an imaginary one. A polar distortion is one that allows a polarisation which the ions on their ideal sites wouldn't, and may be only a dopant's off-centring. Shifts are from the nearest ideal sites, less the anions' mean shift. Their polarisation has no part from the electrons, and includes that of the atoms that move around a dopant or vacancy, which isn't ferroelectricity. Space groups hold within 0.012 Å, and coordinations are Hoppe's effective ones. A cell's framework is the bonds of the cations on Ti's sites, up to 1.3 times each one's mean length. The cell counts as its phase while it keeps most of the ideal framework's bonds, gains few others, and keeps roughly its shape, so it may be tilted, distorted, or rebuilt around a dopant.", "known_errors": ["Against measurements, where the first method is judged by marks that were set beforehand. In these checks alone, a cell with any polar distortion counts as having a 1/ε of 0, since none of the measured crystals is ferroelectric.", "1/ε of rutile, anatase, SnO₂ and GeO₂ at room temperature, in r²SCAN+rVV10, PBEsol and the LDA: 7 values are off by a mean 27%, 31% and 21%, or with signs −23%, −31% and −19% (mark 20%). That misses.", "1/ε of rutile, titanates and BaZrO₃ under 50 K, in r²SCAN+rVV10, PBEsol and the LDA: 6 values are off by a mean 32%, 49% and 31%, or with signs −27%, −49% and −2.7% (mark 20%). That misses.", "1/ε between undoped oxides or their axes, in r²SCAN+rVV10, PBEsol and the LDA: 20 changes are off by 23%, 24% and 26% of their mean size (mark 50%); the sign is right in 20, 20 and 20 of 20 (mark 80%). That passes. Scored again afterwards, with each polar cell's own permittivity: 20 changes are off by 24%, 26% and 26% of their mean size; the sign is right in 20, 19 and 20 of 20.", "1/ε with doping or alloying, in rutile, perovskites and MgO, where Al in rutile has only a sign, in r²SCAN+rVV10, PBEsol and the LDA: 7 changes are off by 132%, 122% and 136% of their mean size (mark 50%); the sign is right in 8, 5 and 7 of 10 (mark 80%). That misses. Scored again afterwards, with each polar cell's own permittivity: 7 changes are off by 62%, 72% and 63% of their mean size; the sign is right in 8, 6 and 7 of 10.", "Anatase's soft mode under strain, with no measurement on strained rutile, in r²SCAN+rVV10, PBEsol and the LDA: 3 changes are off by 113%, 121% and 62% of their mean size (mark 50%); the sign is right in 3, 3 and 3 of 3 (mark 100%). That misses.", "SrTiO₃'s permittivity between ±1 MV/cm at room temperature, from a fit that is probably extrapolated, and which of two directions in rutile a field lowers more, in r²SCAN+rVV10, PBEsol and the LDA: 1 value is off by 39%, 54% and 17%, or with signs 39%, 54% and 17% (mark 30%); the sign is right in 1, 1 and 1 of 1 (mark 100%). That misses.", "Undoped oxides' soft modes at room temperature, in r²SCAN+rVV10, PBEsol and the LDA: 11 values are off by a mean 17%, 27% and 15%, or with signs −14%, −27% and −9% (mark 15%). That misses.", "Lattice constants from rutile to RuO₂, IrO₂ and SnO₂, in r²SCAN+rVV10, PBEsol and the LDA: 6 changes are off by 10%, 17% and 16% of their mean size (mark 20%); the sign is right in 6, 6 and 6 of 6 (mark 100%). That passes.", "Undoped oxides' lattice constants at room temperature, in r²SCAN+rVV10, PBEsol and the LDA: 12 values are off by a mean 0.2%, 0.3% and 1.2%, or with signs −0.2%, −0.3% and −1.2% (mark 0.5%). That passes.", "Undoped oxides' optical permittivity, which for the first method is PBEsol's on its structure, in r²SCAN+rVV10, PBEsol and the LDA: 7 values are off by a mean 15%, 16% and 15%, or with signs 15%, 16% and 15% (mark 10%). That misses.", "Undoped oxides' gaps, mostly optical ones, in HSE06, the dielectric-dependent hybrid, r²SCAN+rVV10, PBEsol and the LDA: 18 values are off by a mean 8%, 6%, 29%, 42% and 40%, or with signs −2.6%, 3.0%, −29%, −42% and −40% (mark 10%); 11 changes are off by 38%, 20%, 38%, 48% and 43% of their mean size (mark 50%); the sign is right in 10, 11, 10, 9 and 10 of 11 (mark 80%). That passes.", "Undoped rutile TiO₂ is much too soft here. Its permittivity in r²SCAN+rVV10 is about 270 along a and 440 along c, against a measured 90 and 167 at room temperature, and 115 and 251 at 4 K (Samara and Peercy). So it probably turns polar too readily with strain or dopants. In PBEsol even the stress-free crystal distorts, by its vibration at (½, ½, ¼), which the real one doesn't.", "A ferroelectric cell's permittivity is that of one frozen domain. So a dopant or strain that makes it more polar can lower it here, and yet raise it at room temperature, by bringing the Curie point nearer. No such permittivity has a check against measurements.", "A finer k-mesh moved a soft mode's force constant by up to 0.1 eV/Å² in rutile, anatase and SrTiO₃, which is about 3% of a permittivity of 100, and 30% of one of 1,000. Equivalent axes can differ by as much. Four cases were repeated whole on finer meshes, which moved their gaps by under 1%.", "In the first 63 repeats in Quantum ESPRESSO, with other potentials, PBEsol's 1/ε differed by a median 3%. Soft crystals differed more: KTaO₃'s permittivity was about 330 here and 2,500 there, and BaO's 109 and 75.", "A doped cell is one arrangement, and not an average over them. So the arrangement, and the cell's shape, can decide the sign of a change, and of a trend with the share.", "The learned potential slightly favours polar forms. Of the first 135 cells that were searched again from another seed, two ended lower, by 1 and 4 meV per formula unit. "], "doubts": ["Some of these results are doubtful; see the notes after them."], "static_permittivity_normal_to_the_film": {"r²SCAN+rVV10": 75.4, "PBEsol": 92.5, "LDA": 68.8}, "static_permittivity_along_a_b_c": {"r²SCAN+rVV10": [53.9, 53.9, 71.5], "PBEsol": [62.5, 62.5, 80.8], "LDA": [50.6, 50.6, 74.7]}, "mean_static_permittivity": {"r²SCAN+rVV10": 59.8, "PBEsol": 68.6, "LDA": 58.6}, "principal_static_permittivities": {"r²SCAN+rVV10": [31.8, 72.2, 75.4], "PBEsol": [31.9, 81.4, 92.5], "LDA": [31.9, 68.8, 75.1]}, "optical_permittivity_along_a_b_c": {"PBEsol on the r²SCAN+rVV10 structure": [6.17, 6.17, 7.71], "PBEsol": [6.14, 6.14, 7.71], "LDA": [6.28, 6.28, 7.81]}, "normal to the film": {"static_permittivity's_numerical_range": {"r²SCAN+rVV10": [73.4, 77.6], "PBEsol": [89.0, 96.8], "LDA": [67.2, 70.5]}, "permittivity_between_fields_of_±1_MV_per_cm": {"r²SCAN+rVV10": 73.9, "PBEsol": 88.2, "LDA": 67.6}, "polarisation_gained_in_each_field_uC_per_cm2": {"r²SCAN+rVV10": [6.46, 6.46], "PBEsol": [7.72, 7.72], "LDA": [5.9, 5.9]}, "energy_stored_in_each_field_J_per_cm3": {"r²SCAN+rVV10": [3.18, 3.18], "PBEsol": [3.76, 3.76], "LDA": [2.91, 2.91]}}, "soft_mode_along_a_b_c_per_cm": {"r²SCAN+rVV10": [177, 177, 224], "PBEsol": [160, 160, 133], "LDA": [185, 185, 219]}, "its_share_of_the_ions'_permittivity": {"r²SCAN+rVV10": [0.59, 0.59, 0.15], "PBEsol": [0.61, 0.61, 0.11], "LDA": [0.56, 0.56, 0.13]}, "the_cell's_lowest_and_highest_optical_vibration_per_cm": {"PBEsol": [40, 812]}, "gap_eV": {"r²SCAN+rVV10": 2.52, "PBEsol": 2.13, "LDA": 2.08, "HSE06": 3.68, "dielectric-dependent hybrid": 3.5}, "dielectric-dependent_hybrid's_share_of_exact_exchange": 0.15, "space_group": {"r²SCAN+rVV10": "Cm, with a polar distortion", "PBEsol": "Cm, with a polar distortion", "LDA": "Cm, with a polar distortion"}, "a_b_c_A": {"r²SCAN+rVV10": [4.781, 4.781, 2.781], "PBEsol": [4.785, 4.785, 2.773], "LDA": [4.743, 4.743, 2.758]}, "angles_deg": {"r²SCAN+rVV10": [90.0, 90.0, 92.3], "PBEsol": [90.0, 90.0, 92.3], "LDA": [90.0, 90.0, 92.3]}, "volume_per_formula_unit_A3": {"r²SCAN+rVV10": 31.75, "PBEsol": 31.72, "LDA": 30.99}, "mean_polar_shift_of_Ti_along_a_b_c_A": {"r²SCAN+rVV10": [0.032, -0.032, -0.002], "PBEsol": [0.032, -0.032, -0.002], "LDA": [0.03, -0.03, -0.002]}, "polarisation_of_the_ions'_shifts_by_formal_charges_uC_per_cm2": {"r²SCAN+rVV10": 5.3, "PBEsol": 5.2, "LDA": 4.7}, "as_a_film": {"normal_along_a_b_c": [0.71, 0.71, 0.0], "electrode's_a_c_A": {"r²SCAN+rVV10": [4.848, 2.781], "PBEsol": [4.846, 2.773], "LDA": [4.814, 2.758]}, "strain_of_a_c_that_sets_the_plane_percent": {"r²SCAN+rVV10": [4.81, -7.07], "PBEsol": [4.56, -6.96], "LDA": [4.9, -6.83]}, "mean_stress_in_the_plane_GPa": {"r²SCAN+rVV10": -14.0, "PBEsol": -13.6, "LDA": -12.7}, "energy_over_the_stress-free_cell_meV_per_formula_unit": {"r²SCAN+rVV10": 234.3, "PBEsol": 210.7, "LDA": 217.6}}, "what_explains_them_in_r²SCAN+rVV10": {"by_element": {"Ti": {"mean_bond_A": 1.913, "shortest_bond_A": 1.811, "coordination": 5.4, "largest_shift_A": 0.31, "mean_PBEsol_born_charge_along_a_b_c_e": [5.37, 5.37, 7.15]}, "Zr": {"mean_bond_A": 2.053, "shortest_bond_A": 2.027, "coordination": 5.8, "largest_shift_A": 0.11, "mean_PBEsol_born_charge_along_a_b_c_e": [5.59, 5.59, 7.3]}, "O": {"largest_shift_A": 0.14, "mean_PBEsol_born_charge_along_a_b_c_e": [-2.7, -2.7, -3.58]}}, "framework's_bonds": {"ideal": 48, "lost": 0, "new": 0}, "valence_edge": {"over_the_mean_potential_at_the_oxygen_cores_eV": 122.5, "elements'_shares": {"O": 0.93, "Ti": 0.06}}, "conduction_edge": {"over_the_mean_potential_at_the_oxygen_cores_eV": 125.02, "elements'_shares": {"Ti": 0.86, "O": 0.08, "Zr": 0.05}}}, "changes": {"from": "rutile TiO₂ with 1 Zr for Ti in 8 formula units, as a (110) film at 0% biaxial strain", "1000 over the static permittivity normal to the film": {"r²SCAN+rVV10": 7.4, "PBEsol": 6.3, "LDA": 7.1, "methods_agree_on_the_sign": "yes"}, "1000 over the mean static permittivity": {"r²SCAN+rVV10": 11.4, "PBEsol": 10.4, "LDA": 11.5, "methods_agree_on_the_sign": "yes"}, "the permittivity between fields of ±1 MV/cm normal to the film": {"r²SCAN+rVV10": -66.1, "PBEsol": -63.8, "LDA": -57.4, "methods_agree_on_the_sign": "yes"}, "the gap, in eV": {"r²SCAN+rVV10": 0.18, "PBEsol": 0.14, "LDA": 0.14, "HSE06": 0.15, "dielectric-dependent hybrid": 0.27, "methods_agree_on_the_sign": "yes"}}, "r²SCAN+rVV10_structure": {"cell_A": [[4.684, 4.684, 0.0], [4.876, -4.876, -0.001], [-4.78, 0.096, -5.561]], "fractional_positions": {"Ti": "0.3804 0.9216 0.7607; 0.8690 0.3242 0.7379; 0.2502 0.2559 0.5004; 0.6261 0.1640 0.2521; 0.0002 0.9712 0.0005; 0.7513 0.7474 0.5025; 0.4988 0.5286 0.9976", "Zr": "0.1251 0.6083 0.2503", "O": "0.3757 0.1845 0.7513; 0.3703 0.5647 0.7406; 0.0584 0.7635 0.5222; 0.4638 0.7635 0.5222; 0.1231 0.3053 0.2463; 0.1273 0.9295 0.2546; 0.1906 0.4869 0.9768; 0.8781 0.0665 0.7563; 0.8737 0.6790 0.7473; 0.5515 0.2449 0.4948; 0.9433 0.2449 0.4948; 0.6234 0.4335 0.2468; 0.3077 0.0035 0.0061; 0.6984 0.0035 0.0061; 0.6275 0.8181 0.2549; 0.7862 0.4869 0.9768"}}, "notes_on_the_results": {"doubts": ["The dopants have one of several orientations to the film, the same at every strain. In the stress-free cell, PBEsol's permittivity is 223 normal to this plane, and 166 to 223 over the planes that are equivalent without dopants or distortions.", "In r²SCAN+rVV10, PBEsol and the LDA the cell is polar, so its permittivity may be a frozen ferroelectric's, and far from that at room temperature."]}, "run_times": ["a search with the learned potential PET-MAD, 3 runs (12 to 24 atoms): 35 to 91 s each on 16 vCPUs (AMD EPYC, Intel Xeon).", "PBEsol relaxation in VASP, 5 runs (12 to 24 atoms): 153 to 359 s each on 16 vCPUs (AMD EPYC).", "PBEsol forces on displaced atoms in VASP, 16 runs (24 atoms): 582 to 2,038 s each on 16 vCPUs (AMD EPYC, Intel Xeon).", "r²SCAN+rVV10 relaxation in VASP, 3 runs (12 to 24 atoms): 631 to 1,041 s each on 16 vCPUs (AMD EPYC).", "PBEsol permittivity and Born charges by perturbation theory in VASP, 3 runs (24 atoms): 847 to 1,197 s each on 16 vCPUs (AMD EPYC, Intel Xeon).", "r²SCAN+rVV10 forces on displaced atoms in VASP, 10 runs (24 atoms): 425 to 3,470 s each on 16 vCPUs (AMD EPYC, Intel Xeon).", "r²SCAN+rVV10 relaxation under constant forces in VASP (24 atoms): 1,516 s on 16 vCPUs (AMD EPYC).", "r²SCAN+rVV10 levels on a fine mesh in VASP (24 atoms): 997 s on 16 vCPUs (AMD EPYC).", "PBEsol relaxation under constant forces in VASP (24 atoms): 312 s on 16 vCPUs (AMD EPYC).", "PBEsol levels on a fine mesh in VASP, 3 runs (24 atoms): 235 to 282 s each on 16 vCPUs (AMD EPYC).", "LDA relaxation in VASP, 3 runs (12 to 24 atoms): 151 to 389 s each on 16 vCPUs (AMD EPYC, Intel Xeon).", "LDA forces on displaced atoms in VASP, 6 runs (24 atoms): 153 to 721 s each on 16 vCPUs (AMD EPYC).", "LDA permittivity and Born charges by perturbation theory in VASP (24 atoms): 948 s on 16 vCPUs (AMD EPYC).", "LDA relaxation under constant forces in VASP (24 atoms): 293 s on 16 vCPUs (AMD EPYC).", "LDA levels on a fine mesh in VASP (24 atoms): 249 s on 16 vCPUs (AMD EPYC).", "HSE06 single point in VASP, 2 runs (24 atoms): 600 to 707 s each on 32 vCPUs (AMD EPYC).", "dielectric-dependent hybrid single point in VASP (24 atoms): 666 s on 32 vCPUs (AMD EPYC)."]}